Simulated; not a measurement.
{"formula": "MgB7", "space_group": "Imma", "property": "core-level shift in X-ray photoemission", "of": {"line": "Mg 2p", "reference": "magnesium, in space group 194"}, "method": {"name": "r²SCAN without spin–orbit coupling, with a core electron taken out of one atom in a supercell of 128 atoms, and the valence electrons relaxed (ΔSCF). Our own script subtracts the reference crystal's result", "program": "VASP 6.6.1, with our DFT code and pydefect 0.10.1 for a charged supercell's images", "known_error": "In our tests on 31 lines of mostly covalent crystals with a gap and no oxygen or halogen, it missed the measured shifts by 0.3 eV on average, usually too high, and by about 0.9 in diamond, AlN and ZnS, while in ionic oxides most shifts were about 1 eV too high."}, "notes": ["The hole leaves the supercell charged. The screening part includes a correction of +0.24 eV for its periodic images, with the electrons' permittivity of 8.5 to 8.8 that our DFT code gives in r²SCAN.", "Counted from the valence band's top, as the known error's measurements of such crystals are too, a shift tells as much of that top as of the atom's charge. Counted from the Fermi level, as most spectra are, the line would lie higher by up to that top's real distance from the conduction band. The top is r²SCAN's, whose error differs between kinds of state, so a small shift between two crystals with unlike tops may be the functional's.", "The sites of Mg are numbered as the structure lists them, and a value without a site is the mean over its atoms.", "A positive shift is a higher binding energy than the reference's. The initial-state part is from the level's depth in the ground state, and the screening part is positive where the hole is screened less well than in the reference. Satellites, vibrations and surfaces are left out.", "The level's depth is from the crystal's own cell, and the screening part from two runs of the supercell with the same settings, with the hole and without. There the hole's atom is a species of its own, and the others may have softer PAW files.", "The reference was calculated at its measured structure.", "The remaining notes are on the crystal's structure and ground state.", "The gap in r²SCAN is typically 20 to 30% too narrow, by our tests."], "structure": {"cell": {"a": 5.957, "b": 10.437, "c": 8.1}, "sites": [["Mg", "4c", 0.25, 0.25, 0.25], ["Mg", "4e", 0, 0.25, 0.6347], ["B", "8h", 0, 0.0825, 0.1761], ["B", "8h", 0, 0.1411, 0.3843], ["B", "8h", 0, 0.1662, 0.9755], ["B", "16j", 0.1557, 0.0637, 0.8368], ["B", "16j", 0.2468, 0.078, 0.0447]], "relaxed_in": "r²SCAN", "starting_structure": "a measured one from the Crystallography Open Database"}, "values": {"binding_energy_from_the_valence_band_top_eV": 49.85, "binding_energy_shift_eV": 0.35, "initial_state_part_eV": -0.76, "screening_part_eV": 1.11, "binding_energy_from_the_valence_band_top_by_site_eV": {"Mg1": 48.61, "Mg2": 51.09}, "binding_energy_shift_by_site_eV": {"Mg1": -0.89, "Mg2": 1.59}, "initial_state_part_by_site_eV": {"Mg1": -1.9, "Mg2": 0.38}, "screening_part_by_site_eV": {"Mg1": 1.01, "Mg2": 1.21}, "counted_from": "the valence band's top", "reference_counted_from": "the Fermi level"}, "ground_state": {"method": "r²SCAN", "program": "our DFT code", "energy_above_hull_meV_per_atom": 0, "magnetic_order": "none"}, "run_times": {"this_property": ["Our DFT code, r²SCAN DFPT permittivity and Born charges with their ground state (32 atoms, 75 k-points, 75-point k-mesh for the density and further k-points of its own for the field's response): 29 s on 16 vCPUs (AMD EPYC).", "pydefect, image-charge correction: 1 s on 4 vCPUs (Intel Xeon).", "Its runs, timed or not, include those on its reference."]}}